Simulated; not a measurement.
{"formula": "SrBi2O6", "space_group": "P-31m", "property": "spin–orbit splittings at the band edges", "method": {"name": "r²SCAN with spin–orbit coupling", "program": "dft", "known_error": "In our tests on 11 semiconductors with no atom heavier than tellurium, r²SCAN's split-off energies were typically 5% under the measured ones (in Carrier and Wei, arXiv:cond-mat/0403409), while its gaps are usually too narrow, and its spin splittings have had only one test against measurement (Sakano et al., arXiv:1205.3005)."}, "notes": ["The bands, and so the gap, were made self-consistent with spin–orbit coupling, with no atom moved.", "The crystal has an inversion, which with time reversal keeps every level twofold, so no band's spins are split.", "Coordinates of k are in the reciprocal axes of the conventional cell.", "The remaining notes are on the crystal's structure and ground state.", "The gap in r²SCAN is typically 20 to 30% too narrow, by our tests."], "caution": "The crystal's structure or ground state is in some doubt; see the notes after the results.", "structure": {"cell": {"a": 5.571, "c": 5.368}, "sites": [["Sr", "1a", 0, 0, 0], ["Bi", "2d", "1/3", "2/3", 0.5], ["O", "6k", 0.3707, 0, 0.283]], "relaxed_in": "r²SCAN", "starting_structure": "a measured one from the Crystallography Open Database"}, "values": {"r²SCAN_gap_without_the_coupling_eV": 1.77, "r²SCAN_gap_with_the_coupling_eV": 1.81, "valence_top_at": "near k = (0.33, 0.33, 0.24)", "conduction_bottom_at": "Γ", "valence_spin_splitting_meV": 0, "valence_spin_splitting_coefficient_α_eV_Å": 0, "conduction_spin_splitting_meV": 0, "conduction_spin_splitting_coefficient_α_eV_Å": 0}, "measured": ["Measured: band gap 1.93 eV (PbSb2O6 type).", "Measured: optical gap 1.93 eV (diffuse reflectance).", "Measured: optical gap 2.0 eV (diffuse reflectance)."], "ground_state": {"method": "r²SCAN", "program": "dft", "energy_above_hull_meV_per_atom": 21, "magnetic_order": "none"}, "notes_on_the_results": {"notes": ["Without the coupling, neither edge is a threefold level that lies clear of the other bands, so no split-off energy is given.", "The remaining notes are on the crystal's structure and ground state.", "Learned potentials relaxed some other structures of this formula and put them higher, and DFT didn't calculate them, so one may still be lower."]}, "run_times": {"this_property": ["r²SCAN+SOC single point with band energies (9 atoms, 80 k-points, with a search for the band edges): 44 s on 16 vCPUs (AMD EPYC)."]}}